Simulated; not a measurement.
{"formula": "Fe3Pd4Au", "space_group": "Pmma", "property": "Bader charges", "method": {"name": "r²SCAN, with Bader's analysis of the density", "program": "our DFT code", "known_error": "In our tests on over 100 crystals, our DFT code's and VASP's mean charges of an element differed by 0.01 e in the median, and by about 0.3 e at most, in perchlorates, where our DFT code's match a calculation with all the electrons."}, "notes": ["Sites are numbered by element in the order of the structure's list, and are given only where an element's atoms differ by 0.05 e or more.", "A Bader charge is not an oxidation state: in a salt it's usually smaller, and in an alloy it also counts how the atoms share the space.", "Our own script averages the atoms' charges, and gives any maximum of the density on a bond between two like atoms of a non-metal or metalloid to those atoms.", "Electrons between the atoms, as in an electride, count as an atom's unless the density has a maximum there.", "The values leave out spin–orbit coupling.", "The remaining notes are on the crystal's structure and ground state.", "r²SCAN puts the magnetic metals Cr, Fe and Co too low in energy beside many of their compounds, so one that has been made can seem unstable, most of all where that element is among its competing phases.", "r²SCAN can give a metal moments that are too large, or that the real one lacks, and can choose the wrong order."], "structure": {"cell": {"a": 8.913, "b": 5.554, "c": 4.657}, "sites": [["Fe", "2a", 0, 0, 0], ["Fe", "2e", 0.25, 0, 0.3429], ["Fe", "2f", 0.25, 0.5, 0.3497], ["Pd", "4h", 0, 0.2424, 0.5], ["Pd", "4k", 0.25, 0.2444, 0.8499], ["Au", "2b", 0, 0.5, 0]], "relaxed_in": "r²SCAN", "starting_structure": "a calculated one from the Alexandria database"}, "values": {"mean_charges_e": {"Fe": 0.67, "Pd": -0.4, "Au": -0.44}, "charges_of_unlike_sites_e": {"Fe1": 0.71, "Fe2": 0.6, "Fe3": 0.72}, "mean_basin_volumes_Å3": {"Fe": 11.2, "Pd": 16.1, "Au": 17.4}}, "ground_state": {"method": "r²SCAN", "program": "our DFT code", "energy_above_hull_meV_per_atom": 48, "magnetic_order": "ferromagnetic"}, "run_times": {"this_property": ["Our DFT code, r²SCAN single point with Bader charges (16 atoms, 392 k-points, spin-polarised): 2.3 min on 16 vCPUs (Intel Xeon)."]}}